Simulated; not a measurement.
{"material": "amorphous Si₁₃Se₈₇", "family": "selector and phase-change alloys", "design": {"base": "Se", "second": "Si", "second_percent": 13, "third": null, "third_percent": 0, "fourth": null, "fourth_percent": 0}, "nominal_atomic_percent": {"Se": 87.0, "Si": 13.0}, "method": "One cell of this glass, which learned potentials quenched from the melt and DFT then relaxed. One cell's values scatter about the glass's. The melts were cooled under a load, which was chosen to bring six trial glasses near their measured densities. So fast a quench leaves more disorder than a real glass has, and the composition may really crystallise or unmix. VASP then calculated the cells in r²SCAN+rVV10 at one k-point, without spin. A cell counts as relaxed if no force is over 0.15 eV/Å. A learned potential proposes how the ions follow a strain or a field, and directions in which it slides are pinned. That can leave one cell's modulus a fifth too high. The moduli are Voigt's averages, an upper bound. Neighbours are counted within 0.4 Å of the sum of their covalent radii but not across four-membered rings, and their means are over the atoms. The mean bond length averages each kind of bond's median. The formation energy is from the elements' crystals and molecules, whose runs had their own cutoff and k-meshes, with no correction. The electrons' responses are plain r²SCAN's. The spectrum is of independent electrons on a finer mesh, with the empty bands raised by HSE06's shift. Tauc's line is fitted where α is 100,000 to 400,000 per cm. The index is at 1550 nm, from that spectrum alone. The index leaves out the defects' absorption, below the Tauc gap or under 0.25 eV in r²SCAN. A nearly gapless cell's index can be a fifth from the others'.", "check_against_measurements": {"summary": "Against measurements on chalcogenide films and glasses, this method's mean error, and its root-mean-square error in a change, were: density 3% low and 4% (32 cases, and 1 with no value); Young's modulus 14% low and 20% (32 cases); index 7% high and 11% (18 cases); dielectric constant κ 4% high and 24% (8 cases, and 2 with no value); Tauc gap 22% low and 29% (27 cases). Over amorphous materials of all sorts, they were 1% high and 2% for 50 bond lengths, and 1% high and 13% for 53 coordination numbers. Between like materials the Tauc gap did no better than predicting no change. There were too few cases to judge dielectric constant κ. No formation energy or thermal conductivity was compared.", "properties": {"density": {"bar": "met", "least_change_taken_as_resolved": "10%"}, "Young's modulus": {"bar": "missed, with an error in a change of 20%, against a bar of 13% and 44% for predicting no change", "least_change_taken_as_resolved": "22%"}, "refractive index": {"bar": "missed, with an error in a change of 11%, against a bar of 3.5% and 22% for predicting no change", "least_change_taken_as_resolved": "13%"}, "mean bond length": {"bar": "missed, with an error in a change of 2.7% among films, against a bar of 2% and 22% for predicting no change", "least_change_taken_as_resolved": "4%"}, "mean coordination number": {"bar": "missed, with an error in a change of 13% (15% among films), against a bar of 10% and 69% for predicting no change", "least_change_taken_as_resolved": "17%"}}, "failed": {"Tauc gap, between like materials": "an error in a change of 29%, against a bar of 9% and 24% for predicting no change"}}, "atoms_in_the_cell": {"Se": 87, "Si": 13}, "density_g_per_cm3": 3.804, "youngs_modulus_gpa": 10.731, "mean_coordination": 2.26, "mean_bond_length_angstrom": 2.326, "formation_energy_ev_per_atom": -0.1, "static_dielectric_constant": 6.662, "refractive_index": 2.369, "tauc_gap_ev": 1.562, "bulk_modulus_gpa": 8.947, "shear_modulus_gpa": 4.127, "electronic_dielectric_constant": 5.66, "hse06_gap_between_levels_at_gamma_ev": 1.899, "failures": [], "structure_from_the_learned_potential": {"cubic_cell_side_angstrom": 14.633, "positions_angstrom": {"Se": [[6.202, 4.797, 6.699], [0.076, 1.186, 13.822], [12.714, 5.222, 5.417], [1.506, 12.873, 9.336], [6.973, 4.969, 12.673], [6.273, 6.926, 9.151], [3.896, 3.157, 0.957], [0.47, 0.018, 11.78], [3.143, 12.995, 4.35], [1.093, 12.281, 7.133], [1.152, 1.286, 6.479], [2.167, 4.21, 12.472], [9.191, 6.132, 4.391], [9.478, 4.535, 9.696], [13.343, 3.286, 1.924], [1.498, 0.859, 2.655], [3.442, 9.75, 14.053], [8.425, 9.805, 3.469], [6.632, 7.674, 0.379], [0.07, 3.891, 11.313], [5.844, 13.821, 12.785], [1.555, 4.2, 3.839], [10.516, 1.574, 3.848], [8.2, 14.244, 12.777], [10.986, 9.934, 7.22], [6.129, 8.833, 6.015], [6.001, 7.997, 11.241], [7.046, 2.796, 13.431], [10.429, 2.097, 0.322], [2.021, 10.092, 7.496], [5.073, 3.577, 10.203], [8.364, 1.666, 11.746], [1.272, 2.904, 8.142], [8.156, 14.223, 1.639], [9.645, 8.966, 10.483], [2.407, 9.351, 5.304], [13.721, 1.737, 5.376], [3.865, 6.261, 2.551], [4.759, 1.28, 7.515], [8.484, 12.955, 6.843], [11.585, 5.838, 12.578], [4.789, 0.953, 1.043], [8.626, 2.703, 8.473], [2.705, 7.77, 13.045], [11.963, 10.517, 0.869], [13.118, 4.062, 12.997], [9.129, 8.833, 8.153], [0.487, 12.25, 14.482], [12.364, 1.213, 8.363], [4.838, 12.289, 5.815], [0.278, 8.904, 10.48], [11.644, 1.304, 10.608], [2.749, 4.561, 7.31], [12.801, 14.124, 2.096], [7.428, 10.513, 13.187], [0.411, 8.141, 12.692], [8.283, 6.254, 14.179], [11.889, 9.247, 13.582], [2.508, 8.235, 2.116], [9.673, 7.868, 2.906], [4.525, 0.508, 9.808], [12.874, 12.479, 9.831], [0.599, 7.032, 1.441], [11.684, 7.069, 14.577], [8.003, 3.304, 6.314], [3.593, 5.277, 11.018], [7.454, 3.174, 2.503], [12.129, 13.009, 6.119], [10.022, 11.523, 3.788], [14.525, 7.11, 9.0], [9.55, 13.232, 8.947], [4.952, 10.176, 2.801], [7.057, 14.291, 3.744], [14.161, 7.04, 5.119], [14.21, 10.834, 1.506], [6.061, 7.003, 2.576], [4.696, 7.707, 7.618], [11.831, 4.674, 9.583], [4.093, 12.375, 2.273], [12.216, 6.93, 8.778], [6.708, 11.39, 9.87], [3.882, 12.964, 9.376], [11.821, 13.556, 13.244], [10.762, 6.298, 6.142], [13.666, 7.864, 2.993], [3.637, 11.237, 12.179], [4.558, 2.332, 4.479]], "Si": [[11.696, 13.672, 8.251], [12.901, 14.173, 11.353], [5.871, 11.709, 11.981], [9.064, 1.639, 2.074], [7.566, 9.648, 11.074], [4.556, 10.165, 5.07], [13.622, 13.96, 14.614], [2.907, 2.619, 2.945], [11.862, 1.579, 2.014], [4.687, 3.533, 7.934], [0.126, 2.473, 3.49], [5.983, 1.489, 2.943], [10.221, 11.735, 6.047]]}}, "structure_relaxed_by_dft": {"cubic_cell_side_angstrom": 14.672, "positions_angstrom": {"Se": [[6.15, 4.801, 6.731], [14.668, 1.231, 13.876], [12.59, 4.994, 5.243], [1.579, 12.947, 9.296], [6.866, 5.052, 12.713], [6.232, 6.914, 9.174], [3.844, 3.091, 0.939], [0.521, 0.071, 11.851], [3.457, 12.995, 4.303], [1.221, 12.546, 7.046], [1.134, 1.341, 6.562], [2.169, 4.382, 12.489], [9.482, 6.258, 3.738], [9.539, 4.771, 9.692], [13.426, 3.167, 1.865], [1.582, 0.774, 2.755], [3.449, 9.846, 14.07], [8.557, 9.87, 3.397], [6.848, 7.692, 0.637], [0.104, 3.839, 11.397], [5.888, 13.81, 12.941], [1.488, 4.17, 3.814], [10.567, 1.529, 3.791], [8.215, 14.367, 12.981], [10.794, 9.774, 7.03], [6.016, 8.526, 5.898], [5.958, 8.029, 11.236], [6.831, 2.853, 13.426], [10.472, 1.991, 0.254], [1.872, 10.243, 7.389], [4.973, 3.676, 10.213], [8.255, 1.694, 11.842], [1.111, 3.077, 8.118], [8.077, 14.28, 1.706], [9.573, 8.822, 10.376], [2.318, 9.4, 5.246], [13.753, 1.618, 5.38], [3.787, 6.132, 2.172], [4.569, 1.359, 7.514], [8.491, 12.983, 7.072], [11.727, 6.103, 12.488], [4.891, 0.96, 1.11], [8.658, 2.876, 8.632], [2.666, 7.866, 13.085], [12.372, 10.599, 1.209], [13.161, 4.256, 12.993], [8.939, 8.774, 8.073], [0.731, 12.335, 14.543], [12.306, 1.206, 8.468], [4.998, 12.093, 5.845], [14.661, 9.074, 10.786], [11.668, 1.213, 10.751], [2.645, 4.683, 7.292], [12.893, 14.096, 2.099], [7.432, 10.457, 13.237], [0.348, 8.199, 12.933], [8.296, 6.236, 14.221], [11.866, 9.453, 13.941], [2.494, 8.19, 2.103], [10.318, 8.285, 2.983], [4.406, 0.632, 9.826], [13.035, 12.487, 9.858], [0.502, 7.042, 1.487], [11.535, 7.161, 14.57], [7.892, 3.246, 6.452], [3.527, 5.425, 10.945], [7.556, 3.257, 2.46], [12.132, 12.966, 6.208], [9.825, 11.782, 3.857], [14.655, 7.256, 9.293], [9.671, 13.102, 9.121], [5.014, 10.033, 2.758], [7.128, 14.496, 3.885], [13.989, 6.883, 5.195], [0.016, 10.937, 1.626], [5.96, 6.765, 2.643], [4.607, 7.661, 7.643], [11.887, 4.763, 9.398], [4.473, 12.343, 2.292], [12.532, 6.881, 8.445], [6.762, 11.416, 9.927], [3.953, 13.075, 9.405], [11.994, 13.402, 13.311], [10.502, 5.827, 5.821], [13.67, 7.871, 3.096], [3.669, 11.316, 12.201], [4.6, 2.496, 4.49]], "Si": [[11.754, 13.664, 8.34], [13.012, 14.151, 11.42], [5.929, 11.736, 12.055], [9.095, 1.633, 2.036], [7.574, 9.637, 11.096], [4.533, 10.03, 5.025], [13.776, 13.95, 14.67], [2.908, 2.614, 2.971], [11.917, 1.49, 1.952], [4.557, 3.606, 7.953], [0.132, 2.371, 3.495], [6.052, 1.611, 2.994], [10.162, 11.782, 6.128]]}}, "run_times": ["melt and quench on a learned NEP in LAMMPS, and an anneal on PET-MAD-S 1.6, 6 runs (100 atoms): 997 to 1,093 s each on 4 vCPUs (AMD EPYC).", "r²SCAN+rVV10 relaxation in VASP, 6 runs (100 atoms): 405 to 2,034 s each on 16 vCPUs (AMD EPYC, Intel Xeon).", "r²SCAN response to a field in VASP, 4 runs (100 atoms): 1,431 to 2,639 s each on 16 vCPUs (AMD EPYC, Intel Xeon).", "r²SCAN+rVV10 force constants in VASP, 4 runs (100 atoms): 411 to 776 s each on 16 vCPUs (AMD EPYC, Intel Xeon).", "r²SCAN+rVV10 elastic constants in VASP, 6 runs (100 atoms): 743 to 1,345 s each on 16 vCPUs (AMD EPYC, Intel Xeon).", "HSE06 levels in VASP, 4 runs (100 atoms): 155 to 284 s each on 16 vCPUs (AMD EPYC, Intel Xeon).", "r²SCAN optical spectrum in VASP, 4 runs (100 atoms): 362 to 965 s each on 16 vCPUs (AMD EPYC, Intel Xeon)."]}